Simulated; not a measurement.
{"formula": "LiPuSe2", "space_group": "R-3m", "property": "effective masses", "method": {"name": "r²SCAN without spin–orbit coupling or phonons, as the bare bands' conductivity masses, averaged over each edge's carriers at 300 K", "program": "The DFT code and BoltzTraP2 26.3.1", "known_error": "We have no test on magnets or on bands as narrow as its electrons', whose masses depend strongly on the functional, and whose real carriers often hop as small polarons."}, "notes": ["A carrier's mass is the harmonic mean over directions.", "The distance to the next band is the least at one k-point, among the states within 0.1 eV of the edge.", "The masses are averaged over magnetic domains.", "A density-of-states mass is that of one band with both spins which would hold as many carriers.", "The moments are held in their order, which a real crystal may have lost at 300 K. Another order, even of nearly the same energy, can halve or double a heavy mass.", "Values are capped at 50 mₑ. A heavier mass is only rough, and the interpolation's noise can make it far too light.", "In reality an actinide's 5f bands are much changed by spin–orbit coupling and by correlation, which are left out, so the figures for any edge that is made of them are only a rough guide.", "Coordinates of k are in the reciprocal axes of the conventional cell.", "The remaining notes are on the crystal's structure and ground state.", "A partly filled 5f shell has several states in r²SCAN, and a calculation can end in one that is up to 0.1 eV per atom above the lowest, with another gap and another ranking of the magnetic orders.", "r²SCAN puts the filled 5f levels of plutonium too high and the empty ones too low, so the real gap may be much wider than r²SCAN's.", "r²SCAN can choose the wrong magnetic order, or give one to a crystal that really has none."], "caution": "Some of these results are doubtful; see the notes after them.", "structure": {"cell": {"a": 4.185, "c": 19.378}, "sites": [["Li", "3a", 0, 0, 0], ["Pu", "3b", 0, 0, 0.5], ["Se", "6c", 0, 0, 0.2516]], "relaxed_in": "r²SCAN", "starting_structure": "a calculated one from the Alexandria database"}, "values": {"electron_mass_mₑ": 11, "electron_masses_by_direction_mₑ": {"in the ab plane": 8.1, "along c": "over 50"}, "electron_density_of_states_mass_mₑ": 20, "effective_density_of_conduction_states_at_300_K_per_cm3": 2.2e+21, "conduction_bottom_at": "zone-boundary point k = (0.5, 0, 0.5)", "distance_to_the_next_conduction_band_of_its_spin_eV": 0.0, "distance_to_the_conduction_bottom_of_the_other_spin_eV": 1.13, "hole_mass_mₑ": 0.52, "hole_masses_by_direction_mₑ": {"in the ab plane": 0.37, "along c": 3.2}, "hole_density_of_states_mass_mₑ": 0.53, "effective_density_of_valence_states_at_300_K_per_cm3": 9.8e+18, "valence_top_at": "Γ", "distance_to_the_next_valence_band_of_its_spin_eV": 0.64, "distance_to_the_valence_top_of_the_other_spin_eV": 1.56}, "ground_state": {"method": "r²SCAN", "program": "dft", "energy_above_hull_meV_per_atom": 0, "magnetic_order": "ferromagnetic", "kind_of_order_is_decided_in_this_method": false}, "notes_on_the_results": {"notes": ["Electrons, whose edge lies at the zone-boundary point k = (0.5, 0, 0.5): 8.12 mₑ in the ab plane and 60 along c, with a harmonic mean of 11.4. Their density-of-states mass, that of one band with both spins which would hold as many carriers as all their valleys do, is 19.8 mₑ. At the edge's own wavevector, the next band of its spin lies 0.26 eV higher. Among the states within 0.1 eV of the edge, that vertical distance falls to zero. The other spin's edge lies about 1.13 eV higher.", "HSE06 puts the conduction bottom at zone-boundary point k = (0, 0.5, 1), so the electrons' masses may differ from these.", "The gap of these bands, 0.24 eV, is well under HSE06's, 1.32, so their edges may be other states than the real ones, or have other shapes.", "The remaining notes are on the crystal's structure and ground state.", "The ground state's moments on plutonium are the spins alone, without the orbital moments that spin–orbit coupling brings. The real moments on plutonium, and their order, may be quite different, or they may vanish.", "The magnetic order is undecided, since the lowest states are too close to rank with confidence.", "A distortion to a lower symmetry strains the crystal by up to 0.7%, which is averaged out in the structure that is given."]}, "run_times": {"this_property": ["r²SCAN single point with band energies, 2 runs (4 atoms, 405 k-points, spin-polarised): 96 s (bands at 1 k-point) and 2.7 min (bands at 141 k-points) on 4 vCPUs (Intel Xeon).", "r²SCAN single point with band energies, 4 runs (4 atoms, 405 k-points, spin-polarised): from 14 s (bands at 255 k-points) to 37 s (bands at 303 k-points) on 16 vCPUs, summing to 95 s.", "BoltzTraP2, band interpolation and Boltzmann transport (4 atoms, 4 bands, 659 irreducible k-points): 14 s on 4 vCPUs (AMD EPYC).", "Together these used 43 vCPU-minutes."]}}